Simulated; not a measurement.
{"title": "On α-AlF₃(01-12) at its sixfold site, one Al atom takes 3 SCH₃ in exchange for the surface's halide", "sort": "ligand exchange", "process": "A model of a step in thermal atomic layer etching. Materials and reagents are varied systematically, so this pair needn't be a known or workable etch.", "surface": "α-AlF₃(01-12) at its sixfold site. The reacting atom is one of the top Al atoms, chosen for its bonds to F. It starts with 6 F as neighbours, of which 1 F is terminal.", "notation": "Each energy is that of its equation's right side less the left, so it's negative where energy is released. What isn't in square brackets is a gas.", "series": [{"series": "On fluorides and fluorinated surfaces, a metal atom takes 3 SCH₃ in exchange for the surface's halide", "what_changes": "the surface", "here": "α-AlF₃(01-12) at its sixfold site"}, {"series": "On surfaces of AlF₃, a metal atom takes 3 SCH₃ in exchange for the surface's halide", "what_changes": "the face or the site", "here": "α-AlF₃(01-12) at its sixfold site"}, {"series": "On α-AlF₃(01-12) at its sixfold site, one Al atom takes 3 of an anionic ligand in exchange for the surface's halide", "what_changes": "the ligand", "here": "SCH₃"}, {"series": "On α-AlF₃(01-12) at its sixfold site, one Al atom takes one SCH₃ after another", "what_changes": "their number", "here": 3}, {"series": "On fluorides and fluorinated surfaces, a metal atom takes as many SCH₃ as its valence", "what_changes": "the surface", "here": "α-AlF₃(01-12) at its sixfold site"}], "method": {"slab": "The slab was cut from the crystal, at r²SCAN+rVV10's lattice, as a stoichiometric and nonpolar one whose ending the learned potential PET-MAD chose. Both its sides were relaxed in r²SCAN+rVV10 before its lowest atoms were held. For this record DFT relaxed all but the 56 held atoms of the slab's 192 (Al₄₈F₁₄₄), in a periodic cell of 13.87 by 13.87 Å at 88° (1.92 nm²) that is 30 Å high.", "dft": "Plane-wave PAW DFT in our DFT code, with a cutoff of 570 eV (around which the plane waves fade out), the Γ point alone, Gaussian smearing of 0.02 eV and a dipole correction. Each gas is one molecule in a box, at the same cutoff. Structures were converged on r²SCAN+rVV10's own forces, to 0.03 eV/Å unless a doubt says otherwise, by our optimiser, in which a learned potential only chooses the next point. Each energy is then a single point with a search for lower electronic states, magnetic ones included. The values in HSE06-D3(BJ), rev-vdW-DF2, RPBE and ωB97M-V are such single points on r²SCAN+rVV10's structures, and not those methods' own minima or saddles. RPBE has no dispersion term, so can put a state that dispersion binds, as it does a large adsorbed molecule, far too high.", "search": "Each changed surface was searched with the potential PET-MAD-S 1.6, learned from r²SCAN without spin, with D3(BJ) added, in 432 to 480 relaxations from random starts, short hot dynamics, ligands placed anew and hops of anions. Only forms in which every ligand is whole and bonded to the reacting atom, and no other metal atom has moved by over 1.6 Å, were counted. Those counts include a deeper search, from new starts and with more moves of anions, for the surface with 2 SCH₃ on its Al atom and 2 F fewer, the surface with 3 SCH₃ on its Al atom and 3 F fewer and the surface without its Al atom and 3 F. For the surface without its Al atom and 3 F, with its other metal atoms free to change sites, DFT also relaxed a form that was found from another start. The vacancy was also searched without the limit on moves. More starts were then made from these states' forms and their relatives' (with other ligands, or more or fewer, on this slab or a like one), and most were first relaxed and ranked with a second learned potential. Such a start led DFT to the given form of [the surface without its Al atom and 3 F, with its other metal atoms free to change sites]. This record's counts and times leave out that ranking, and the starts that weren't kept. Molecules' shapes and spins were searched with the learned potential OrbMol-v2. DFT relaxed the lowest one or few of each, and its own lowest is given. A lower form may exist.", "crystal": "The bulk crystal is AlF₃ in the space group R-3c, relaxed in r²SCAN+rVV10, with a 5×5×5 mesh of k-points."}, "known_errors": ["This sort missed our check against the temperatures at which chlorosilanes and TiCl₄ begin to etch fluoride powders, which tests only an order. Over 17 cases, the energy of an atom's whole removal from one flat face in r²SCAN+rVV10 put 28 of 38 like pairs (74%) in the measured order, where the mark was 75% and chance gives 50%. Those cases rest on seven slabs, and no other ligand or sort of surface was tested.", "A search with twice the effort and another seed led DFT to a form of one of the changed surfaces over 0.1 eV lower in 11 of 46 repeated cases (by up to 1.33 eV). Those repeats were made without any deeper search. On halides, slabs with 1.5 to 2.1 times the atoms changed 12 cases' energies by 0.076 eV on average (2.1% of their mean size), and by at most 0.22. VASP, on the same structures and where it found the same total moments, changed 26 cases' energies by 0.035 eV on average (1.3% of their mean size), and by at most 0.18. A finer k-mesh changed 24 cases' energies by 0.007 eV on average (0.2% of their mean size), and by at most 0.08.", "With two or more ligands on the atom, one search alone can miss a far lower form. ", "Molecules and crystals passed our check of the changes between like cases, against measured or tabulated enthalpies, which include the vibrations that these energies lack. r²SCAN+rVV10's mean errors, with their shares of the enthalpies' mean size, were 0.17 eV (5%) for 19 sublimations of halides, 0.10 eV (9%) for 13 gaseous dimers and adducts, 0.31 eV (33%) for 9 gas reactions that each exchange two to four F for Cl (half of it from InF₃ alone) and 0.33 eV (35%) for 4 reactions that form gaseous acetylacetonates. In the first two groups its values mostly lie above the enthalpies. On r²SCAN+rVV10's structures the four shares were 4, 8, 50 and 52% in HSE06-D3(BJ); 11, 10, 39 and 46% in rev-vdW-DF2; 43, 42, 41 and 53% in RPBE; 4, 5, 35 and 24% in ωB97M-V.", "Energies are electronic ones, extrapolated to no smearing, with no zero-point, thermal or entropy terms and no spin–orbit coupling. They hold for this slab and coverage, and the slab's size wasn't varied for this case.", "These are differences between minima. No barrier was calculated, nor any decomposition of the ligands, and each gas is the one written molecule, though some would condense or form larger ones."], "values": [{"quantity": "energy to take up the last ligand from its acid", "definition": "[the surface with 2 SCH₃ on its Al atom and 2 F fewer] + CH₃SH → [the surface with 3 SCH₃ on its Al atom and 3 F fewer] + HF", "eV": {"r²SCAN+rVV10": 1.97, "HSE06-D3(BJ)": 1.68, "rev-vdW-DF2": 1.74, "RPBE": 1.81, "ωB97M-V": 1.93}, "agreement": "The 4 methods with dispersion agree on the sign, and span 0.29 eV, or 15% of r²SCAN+rVV10's value. RPBE, without dispersion, has the same sign as r²SCAN+rVV10."}, {"quantity": "energy for the atom to leave with its ligands", "definition": "[the surface with 3 SCH₃ on its Al atom and 3 F fewer] → [the surface without its Al atom and 3 F] + Al(SCH₃)₃", "eV": {"r²SCAN+rVV10": 4.55, "HSE06-D3(BJ)": 4.4, "rev-vdW-DF2": 3.85, "RPBE": 1.45, "ωB97M-V": 4.43}, "agreement": "The 4 methods with dispersion agree on the sign, and span 0.70 eV, or 15% of r²SCAN+rVV10's value. RPBE, without dispersion, has the same sign as r²SCAN+rVV10."}, {"quantity": "energy for the atom to leave as its plain halide", "definition": "[the starting surface] → [the surface without its Al atom and 3 F] + AlF₃", "eV": {"r²SCAN+rVV10": 5.76, "HSE06-D3(BJ)": 5.3, "rev-vdW-DF2": 4.82, "RPBE": 3.32, "ωB97M-V": 5.52}, "agreement": "The 4 methods with dispersion agree on the sign, and span 0.94 eV, or 16% of r²SCAN+rVV10's value. RPBE, without dispersion, has the same sign as r²SCAN+rVV10."}, {"quantity": "energy of the whole removal from this site", "definition": "[the starting surface] + 3 CH₃SH → [the surface without its Al atom and 3 F] + Al(SCH₃)₃ + 3 HF", "eV": {"r²SCAN+rVV10": 8.03, "HSE06-D3(BJ)": 7.25, "rev-vdW-DF2": 7.02, "RPBE": 5.54, "ωB97M-V": 7.82}, "agreement": "The 4 methods with dispersion agree on the sign, and span 1.01 eV, or 13% of r²SCAN+rVV10's value. RPBE, without dispersion, has the same sign as r²SCAN+rVV10."}, {"quantity": "energy of the vacancy's healing", "definition": "[the surface without its Al atom and 3 F] → [the surface without its Al atom and 3 F, with its other metal atoms free to change sites]", "eV": {"r²SCAN+rVV10": -0.78, "HSE06-D3(BJ)": -0.61, "rev-vdW-DF2": -0.77, "RPBE": -0.86, "ωB97M-V": -0.8}, "agreement": "The 4 methods with dispersion agree on the sign, and span 0.19 eV, or 24% of r²SCAN+rVV10's value. RPBE, without dispersion, has the same sign as r²SCAN+rVV10."}, {"quantity": "energy of the whole removal from the bulk crystal", "definition": "[one Al atom's share of the bulk crystal] + 3 CH₃SH → Al(SCH₃)₃ + 3 HF", "eV": {"r²SCAN+rVV10": 5.7, "HSE06-D3(BJ)": 5.09, "rev-vdW-DF2": 5.04, "RPBE": 4.04, "ωB97M-V": 5.55}, "agreement": "The 4 methods with dispersion agree on the sign, and span 0.66 eV, or 12% of r²SCAN+rVV10's value. RPBE, without dispersion, has the same sign as r²SCAN+rVV10."}], "notes": ["In the search for the surface with 3 SCH₃ on its Al atom and 3 F fewer, the learned potential met a form 1.09 eV below its own lowest, in which a ligand was no longer bonded to the reacting atom, and which DFT didn't calculate. That form was passed over, so the state may be metastable.", "The energies of leaving and removal are to the vacancy at the atom's own site. Adding the energy of healing gives them once its neighbours have moved."], "states": {"about": "All of these are r²SCAN+rVV10's, unless a key names another method. An atom's number is its place in the cell, and a bonded neighbour is any atom within about 1.3 times the sum of the covalent radii. A slab's gap and edges are those of the whole thin slab at its k-points, surface states and underside included, so they aren't the material's own. Where a molecule has no bound empty level, its LUMO is a state of its box. The dipole is the whole cell's, and is positive where its positive end is on top. Numbers differ from state to state. Positions are those of the reacting atom, its ligands and their bonded neighbours, or of the atoms around a vacancy, with the vacuum along +z.", "each": [{"state": "the starting surface", "formula": "Al₄₈F₁₄₄", "bonded_neighbours_Å": {"Al18": "F178 1.66, F65 1.84, F117 1.84, F105 1.85, F104 1.86, F61 1.90"}, "bonds_that_tie_it_to_the_surface_Å": {"Al18": [1.84, 1.84, 1.85, 1.86, 1.9]}, "bader_charges_e": {"Al18": 2.66}, "gap_eV": {"r²SCAN+rVV10": 6.76, "HSE06-D3(BJ)": 8.2}, "band_edges_from_the_vacuum_eV": {"r²SCAN+rVV10": {"highest_filled": -10.18, "lowest_empty": -3.42}, "HSE06-D3(BJ)": {"highest_filled": -11.37, "lowest_empty": -3.17}}, "dipole_e_Å": 0.0, "positions_Å": "Al18 10.82 0.39 14.92; F61 11.07 0.01 13.07; F65 12.62 0.09 15.10; F104 11.20 2.14 14.41; F105 9.06 0.62 14.42; F117 10.52 -1.41 15.13; F178 10.53 0.81 16.50"}, {"state": "the surface with 2 SCH₃ on its Al atom and 2 F fewer", "formula": "Al₄₈C₂H₆S₂F₁₄₂", "other_starts_relaxed_by_dft_lie_higher_by_eV": [0.04, 0.13], "bonded_neighbours_Å": {"Al18": "F176 1.81, F115 1.84, F102 1.87, F103 1.90, S191 2.37, S196 2.39"}, "bonds_that_tie_it_to_the_surface_Å": {"Al18": [1.81, 1.84, 1.87, 1.9]}, "ligands'_bonds_to_metal_atoms_Å": ["SCH₃: S191–Al17 2.46, S191–Al18 2.37", "SCH₃: S196–Al18 2.39, S196–Al47 2.31"], "rise_from_its_starting_place_Å": -0.06, "bader_charges_e": {"Al18": 2.56, "S191": -0.83, "S196": -0.84, "sum over the ligands": -1.43}, "gap_eV": {"r²SCAN+rVV10": 4.94, "HSE06-D3(BJ)": 5.8}, "dipole_e_Å": 0.89}, {"state": "the surface with 3 SCH₃ on its Al atom and 3 F fewer", "formula": "Al₄₈C₃H₉S₃F₁₄₁", "other_starts_relaxed_by_dft_lie_higher_by_eV": [0.06, 0.07, 0.11, 0.23], "bonded_neighbours_Å": {"Al18": "F175 1.80, F114 1.85, S190 2.29, S200 2.39, S195 2.42"}, "bonds_that_tie_it_to_the_surface_Å": {"Al18": [1.8, 1.85]}, "ligands'_bonds_to_metal_atoms_Å": ["SCH₃: S190–Al17 2.53, S190–Al18 2.29", "SCH₃: S195–Al16 2.28, S195–Al18 2.42", "SCH₃: S200–Al18 2.39, S200–Al47 2.33"], "rise_from_its_starting_place_Å": 0.73, "bader_charges_e": {"Al18": 2.48, "S190": -0.84, "S195": -0.88, "S200": -0.84, "sum over the ligands": -2.15}, "gap_eV": {"r²SCAN+rVV10": 4.86, "HSE06-D3(BJ)": 5.71}, "band_edges_from_the_vacuum_eV": {"r²SCAN+rVV10": {"highest_filled": -7.23, "lowest_empty": -2.37}, "HSE06-D3(BJ)": {"highest_filled": -7.82, "lowest_empty": -2.11}}, "dipole_e_Å": 1.54, "positions_Å": "Al16 10.90 4.04 14.68; Al17 7.45 0.41 14.74; Al18 10.42 0.39 15.65; Al47 14.26 0.36 14.58; F114 10.37 -1.39 15.16; F175 9.25 0.83 14.37; S190 8.58 0.27 17.00; C191 8.69 -1.29 17.95; H192 9.40 -1.11 18.76; H193 7.71 -1.51 18.34; H194 9.01 -2.12 17.33; S195 11.18 2.57 16.40; C196 10.00 3.28 17.61; H197 10.10 2.68 18.51; H198 10.34 4.30 17.81; H199 8.98 3.28 17.26; S200 12.67 -0.22 16.18; C201 13.32 0.65 17.65; H202 12.54 0.65 18.40; H203 13.62 1.67 17.42; H204 14.16 0.05 17.99"}, {"state": "CH₃SH", "formula": "CH₄S", "bonded_neighbours_Å": {"H1": "S2 1.34"}, "bader_charges_e": {"H1": -0.06, "S2": 0.02}}, {"state": "HF", "formula": "HF", "bonded_neighbours_Å": {"H1": "F2 0.92"}, "bader_charges_e": {"H1": 0.72, "F2": -0.72}}, {"state": "the surface without its Al atom and 3 F", "formula": "Al₄₇F₁₄₁", "other_starts_relaxed_by_dft_lie_higher_by_eV": [0.15, 0.2, 0.44], "bonded_neighbours_Å": {"F102": "Al17 1.64", "F60": "Al3 1.68", "F101": "Al16 1.64", "F114": "Al28 1.64", "F64": "Al46 1.64", "Al28": "F114 1.64, F96 1.77, F78 1.77, F134 1.78, F180 1.89", "Al16": "F101 1.64, F174 1.75, F99 1.76, F98 1.80, F100 1.91", "Al35": "F90 1.72, F100 1.73, F103 1.73, F145 1.81, F176 1.81"}, "gap_eV": {"r²SCAN+rVV10": 6.41, "HSE06-D3(BJ)": 7.8}, "dipole_e_Å": 0.45, "positions_Å": "Al16 10.98 3.91 14.67; Al28 10.68 -3.07 14.68; Al35 7.49 3.81 14.68; F60 11.13 -0.07 12.99; F64 13.54 -0.17 16.00; F101 11.34 2.49 15.40; F102 8.86 0.47 15.27; F114 10.93 -2.30 16.10"}, {"state": "Al(SCH₃)₃", "formula": "AlC₃H₉S₃", "other_starts_relaxed_by_dft_lie_higher_by_eV": [0.11], "bonded_neighbours_Å": {"Al1": "S2 2.17, S12 2.17, S7 2.17"}, "bader_charges_e": {"Al1": 2.28, "S2": -0.81, "S7": -0.81, "S12": -0.81}, "homo_lumo_gap_eV": {"r²SCAN+rVV10": 5.1, "HSE06-D3(BJ)": 5.61}, "positions_Å": "Al1 9.49 7.99 10.30; S2 10.50 7.75 8.40; C3 9.06 7.65 7.27; H4 9.46 7.49 6.27; H5 8.41 6.81 7.53; H6 8.49 8.57 7.29; S7 7.32 8.05 10.38; C8 7.06 8.27 12.18; H9 5.98 8.32 12.33; H10 7.46 7.43 12.74; H11 7.51 9.19 12.53; S12 10.64 8.19 12.13; C13 12.34 8.09 11.45; H14 13.02 8.14 12.30; H15 12.50 7.15 10.93; H16 12.54 8.92 10.78"}, {"state": "AlF₃", "formula": "AlF₃", "bonded_neighbours_Å": {"Al1": "F4 1.63, F3 1.63, F2 1.63"}, "bader_charges_e": {"Al1": 2.6, "F4": -0.87}}, {"state": "the surface without its Al atom and 3 F, with its other metal atoms free to change sites", "formula": "Al₄₇F₁₄₁", "other_starts_relaxed_by_dft_lie_higher_by_eV": [0.31, 0.48, 0.61, 0.78, 0.84], "bonded_neighbours_Å": {"F64": "Al46 1.63", "Al46": "F64 1.63, F144 1.77, F167 1.80, F103 1.81, F60 1.89", "F103": "Al16 1.78, Al46 1.81", "F60": "Al3 1.78, Al46 1.89", "F115": "Al28 1.64", "Al47": "F173 1.66, F157 1.76, F78 1.77, F164 1.79, F169 1.84", "Al17": "F149 1.77, F105 1.78, F104 1.82, F143 1.90, F136 1.93, F150 1.97", "Al34": "F177 1.63, F175 1.81, F162 1.82, F180 1.83, F149 1.84"}, "gap_eV": {"r²SCAN+rVV10": 6.68, "HSE06-D3(BJ)": 8.1}, "dipole_e_Å": 0.27}]}, "run_times": ["r²SCAN+rVV10 relaxation in our DFT code, with the learned potential PET-MAD choosing the steps, 19 runs (188 to 204 atoms): 61 to 338 s each on 16 vCPUs (AMD EPYC, AMD EPYC 9755, Intel Xeon).", "r²SCAN+rVV10 single point in our DFT code, with a search for lower electronic states, 19 runs (188 to 204 atoms): 74 to 326 s each on 16 vCPUs (AMD EPYC, AMD EPYC 9755, Intel Xeon 6975P-C, Intel Xeon Platinum 8488C).", "search for low forms with the learned potential PET-MAD and D3(BJ), 9 runs (188 to 204 atoms): 2,894 to 6,324 s each on 16 vCPUs (AMD EPYC, Intel Xeon).", "search for low forms with the learned potential PET-MAD and D3(BJ) (192 atoms): 3,108 s on 32 vCPUs (Intel Xeon).", "rev-vdW-DF2 single point in our DFT code, with a search for lower electronic states, 5 runs (188 to 204 atoms): 55 to 153 s each on 16 vCPUs (AMD EPYC, AMD EPYC 9755).", "RPBE single point in our DFT code, with a search for lower electronic states, 5 runs (188 to 204 atoms): 40 to 156 s each on 16 vCPUs (AMD EPYC, AMD EPYC 9755, Intel Xeon).", "HSE06-D3(BJ) single point in our DFT code, with a search for lower electronic states (192 atoms): 16 s on one H200.", "ωB97M-V single point in our DFT code, with a search for lower electronic states (192 atoms): 45 s on one H200.", "HSE06-D3(BJ) single point in our DFT code, with a search for lower electronic states, 4 runs (188 to 204 atoms): 20 to 27 s each on one H100.", "ωB97M-V single point in our DFT code, with a search for lower electronic states, 4 runs (188 to 204 atoms): 45 to 61 s each on one H100.", "search for a molecule's low forms with the learned potential OrbMol-v2, 4 runs (2 to 16 atoms): 11 to 67 s each on 8 vCPUs (AMD EPYC).", "r²SCAN+rVV10 relaxation of a molecule in our DFT code, with the learned potential OrbMol-v2 choosing the steps, 5 runs (2 to 16 atoms): 12 to 89 s each on 16 vCPUs (AMD EPYC, Intel Xeon).", "r²SCAN+rVV10 single point of a molecule in our DFT code, with a search for lower electronic states, 4 runs (2 to 16 atoms): 29 to 91 s each on 8 vCPUs (AMD EPYC).", "rev-vdW-DF2 single point of a molecule in our DFT code, with a search for lower electronic states, 4 runs (2 to 16 atoms): 18 to 58 s each on 8 vCPUs (AMD EPYC).", "RPBE single point of a molecule in our DFT code, with a search for lower electronic states, 4 runs (2 to 16 atoms): 9 to 31 s each on 8 vCPUs (AMD EPYC).", "HSE06-D3(BJ) single point of a molecule in our DFT code, with a search for lower electronic states, 3 runs (2 to 6 atoms): 19 to 25 s each on 8 vCPUs (AMD EPYC).", "ωB97M-V single point of a molecule in our DFT code, with a search for lower electronic states, 3 runs (2 to 6 atoms): 63 to 85 s each on 8 vCPUs (AMD EPYC).", "a run of our DFT code that needed more memory (16 atoms): 75 s on 8 vCPUs (AMD EPYC).", "r²SCAN+rVV10 single point of a molecule in our DFT code, with a search for lower electronic states (16 atoms): 36 s on 16 vCPUs (AMD EPYC).", "HSE06-D3(BJ) single point of a molecule in our DFT code, with a search for lower electronic states (16 atoms): 36 s on 16 vCPUs (AMD EPYC).", "ωB97M-V single point of a molecule in our DFT code, with a search for lower electronic states (16 atoms): 154 s on 16 vCPUs (AMD EPYC).", "r²SCAN+rVV10 single point of the bulk crystal in our DFT code, with a search for lower electronic states (8 atoms): 4 s on 16 vCPUs (AMD EPYC).", "rev-vdW-DF2 single point of the bulk crystal in our DFT code, with a search for lower electronic states (8 atoms): 4 s on 16 vCPUs (AMD EPYC).", "RPBE single point of the bulk crystal in our DFT code, with a search for lower electronic states (8 atoms): 3 s on 16 vCPUs (AMD EPYC).", "HSE06-D3(BJ) single point of the bulk crystal in our DFT code, with a search for lower electronic states (8 atoms): 42 s on 16 vCPUs (AMD EPYC).", "ωB97M-V single point of the bulk crystal in our DFT code, with a search for lower electronic states (8 atoms): 23 s on one H200."]}